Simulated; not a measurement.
{"formula": "RuAuZn", "space_group": "P4/nmm", "property": "Mössbauer parameters", "of": {"nucleus": "99Ru"}, "method": {"name": "r²SCAN", "program": "dft", "known_error": "In our tests its isomer shifts missed 11 measured ones by 0.06 mm/s on average, of a range of 1.9."}, "notes": ["The parameters are for atoms at rest. Velocities are for the γ ray of 89.4 keV. The coupling is eQVzz, for the excited level's tabulated quadrupole moment Q of +231 mb (Stone, IAEA, INDC(NDS)-0833, 2021).", "The isomer shift is against Ru metal, from the density at the nucleus by a straight line that is fitted to the measured shifts of 11 sites. Four of those are complex ions, which we calculated in salts of our own choice. We haven't compared this nucleus's calculated couplings with measured ones.", "Spin–orbit coupling is left out, which can move the gradients at and beside Au. In our tests it moved some heavy elements' by next to nothing, and Bi's in Bi₂Se₃ by over half."], "structure": {"origin_choice": 2, "cell": {"a": 2.8, "c": 11.422}, "sites": [["Ru", "2c", 0.25, 0.25, 0.071], ["Au", "2c", 0.25, 0.25, 0.3996], ["Zn", "2c", 0.25, 0.25, 0.7703]], "relaxed_in": "r²SCAN", "starting_structure": "a calculated one from the Alexandria database"}, "values": {"sites": {"Ru": {"isomer_shift_mm_per_s": -0.13, "quadrupole_coupling_mm_per_s": -0.05, "Vzz_1e21_V_per_m2": -0.68, "asymmetry": 0, "Vzz_axis": "along c"}}}, "ground_state": {"method": "r²SCAN", "program": "dft", "energy_above_hull_meV_per_atom": 43, "magnetic_order": "none"}, "notes_on_the_results": {"notes": ["By Löwdin's projections, Ru's d orbitals hold 7.41 electrons, and dxy + dx²−y² − (dxz + dyz)/2 − dz² is −0.15, with z along the axis of Vzz. These counts move charge from anions to cations, so they compare only between sites with like neighbours, and to about 0.03 electron. A positive imbalance makes Vzz more positive, but uneven p orbitals, which aren't counted, often outweigh it."]}, "run_times": {"this_property": ["r²SCAN single point with electric field gradients (6 atoms, 4,410 k-points): 13 s on 16 vCPUs (AMD EPYC).", "r²SCAN single point with electric field gradients (6 atoms, 2,048 k-points): 14 s on 4 vCPUs (AMD EPYC).", "r²SCAN single point (6 atoms, 972 k-points): 13 s on 4 vCPUs (AMD EPYC).", "Together these used 5.3 vCPU-minutes."]}}